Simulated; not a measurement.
{"material": "amorphous Si₇₄Y₂₆ oxynitride with 58% N", "nominal_atomic_percent": {"N": 34.32, "O": 24.85, "Si": 30.21, "Y": 10.61}, "how_its_cells_were_made": "The learned potential PET-MAD-S 1.6 cooled 6 melts of about 101 atoms (starting temperature 3700 to 4300 K) at 81 to 94 K/ps, with its pressure corrected to DFT's, to 45% of their starting temperature, and then to 300 K in a few ps. VASP, in r²SCAN+rVV10 without spin, then relaxed each glass's atoms and volume at 0 K. Springs kept the hot anions from pairing. So fast a quench leaves more disorder than a real glass has, and the composition may really crystallise or unmix.", "cell": "Number 1 of 6. One cell's values scatter about the glass's.", "atoms_in_the_cell": {"N": 35, "O": 26, "Si": 31, "Y": 11}, "structure": {"method": "A learned potential's quench, last relaxed in r²SCAN+rVV10 by our DFT code.", "cubic_cell_side_angstrom": 10.89, "positions_angstrom": {"N": [[5.23, 3.22, 1.39], [10.21, 9.43, 10.1], [6.57, 6.79, 4.83], [3.23, 3.47, 10.48], [6.39, 6.78, 7.72], [1.03, 6.31, 5.97], [7.1, 7.58, 10.34], [3.78, 2.27, 3.77], [3.7, 2.4, 7.72], [8.97, 2.27, 9.5], [8.1, 8.56, 2.1], [7.16, 10.41, 0.67], [6.39, 3.67, 7.34], [5.12, 9.08, 9.0], [9.12, 4.06, 7.14], [4.26, 5.93, 0.9], [9.32, 6.34, 0.57], [3.35, 1.22, 0.62], [7.87, 1.78, 5.57], [7.55, 5.68, 2.43], [1.32, 1.63, 2.1], [8.0, 0.11, 3.62], [10.16, 2.0, 3.78], [3.2, 10.45, 3.08], [5.27, 4.7, 3.76], [2.39, 10.81, 8.04], [9.88, 2.89, 1.25], [7.99, 4.49, 4.85], [5.67, 2.12, 9.77], [0.19, 8.41, 1.57], [10.83, 9.11, 7.36], [9.52, 7.08, 8.72], [4.07, 6.46, 5.84], [9.88, 0.05, 1.62], [7.79, 4.99, 9.44]], "O": [[3.93, 7.12, 3.26], [0.21, 8.9, 4.41], [2.0, 5.73, 10.49], [8.88, 8.39, 5.66], [2.67, 5.95, 8.02], [7.95, 9.28, 8.41], [2.07, 3.99, 1.66], [6.06, 0.91, 7.58], [5.48, 0.22, 4.67], [0.93, 2.31, 10.36], [0.23, 4.52, 4.19], [1.52, 10.41, 0.67], [1.93, 8.5, 9.26], [3.32, 8.31, 0.6], [9.76, 6.84, 3.32], [5.17, 5.15, 9.39], [10.45, 4.26, 9.58], [6.46, 2.38, 3.41], [5.6, 8.24, 1.69], [5.72, 8.74, 6.09], [9.98, 10.89, 5.63], [1.37, 6.78, 3.26], [1.38, 2.36, 6.6], [2.7, 4.89, 4.28], [2.6, 8.43, 6.83], [3.12, 0.54, 5.65]], "Si": [[2.43, 0.33, 1.86], [9.62, 8.8, 8.67], [8.99, 3.84, 8.79], [6.6, 8.26, 8.78], [10.24, 9.3, 5.74], [6.84, 5.38, 3.98], [8.31, 10.37, 1.96], [9.18, 1.03, 4.7], [3.87, 0.64, 4.14], [6.81, 1.17, 4.36], [10.84, 9.82, 0.7], [1.6, 9.29, 7.86], [10.24, 2.82, 10.51], [2.98, 4.87, 0.58], [8.69, 6.92, 2.03], [6.89, 8.72, 0.81], [6.4, 5.11, 8.36], [4.17, 7.44, 1.68], [7.81, 3.45, 6.21], [1.28, 5.7, 4.44], [10.49, 1.58, 2.15], [0.21, 7.89, 3.12], [2.57, 1.34, 7.05], [2.54, 6.77, 6.63], [2.07, 2.53, 0.71], [8.5, 6.5, 9.99], [4.09, 5.81, 4.24], [5.64, 7.1, 6.17], [5.37, 2.34, 8.08], [5.03, 3.13, 3.05], [4.55, 2.41, 0.09]], "Y": [[3.31, 10.15, 10.17], [9.36, 4.18, 3.0], [7.11, 8.83, 4.37], [6.3, 4.92, 0.56], [0.39, 7.18, 10.57], [7.4, 0.64, 9.54], [1.59, 2.73, 4.29], [2.03, 3.86, 8.57], [9.54, 6.14, 6.34], [4.64, 10.26, 7.02], [3.84, 6.97, 9.61]]}}, "density": {"method": "The volume that VASP's r²SCAN+rVV10 gave after the learned potential's quench.", "known_error": "It was 4% from the measured density (root mean square) in 45 oxide glasses and dense films.", "g_per_cm3": 3.54}, "thermal_conductivity": {"method": "Calculated by the harmonic theory of Allen and Feldman, in r²SCAN+rVV10 without spin, by our plane-wave PAW DFT code. That relaxed the cell's atoms again at its volume, to 0.003 eV/Å, and found its force constants by perturbation theory, at 500 eV and Γ. They were interpolated to 4×4×4 wavevectors, with the long-ranged forces of the Born charges. A mode's diffusivity sums its couplings to the others by the heat flux, and we gave that sum's delta function a Gaussian's standard deviation of 1.5 meV, which is four spacings of the lower half of the modes. The modes have Bose–Einstein statistics, and the structure is frozen at every temperature. Anharmonicity, the long free paths of sound waves, any electrons' heat and a film's interfaces are left out.", "known_error": "It usually reads low, and it failed its check on films. For about 55 bulk oxide glasses at room temperature, it gave a median 0.8 of the measured value, and 0.65 to 1.1 for eight in ten. About a quarter of those were measured as diffusivities, which we multiplied by our own heat capacities. For 19 oxide and nitride films the median was 0.8 too, but that range was 0.5 to 1.6, and it predicted the changes between one laboratory's films no better than assuming none. In–Zn and In–Ga–Zn oxides read 0.45 to 0.75, and no oxide of Hf or Zr could be checked. Other temperatures are nearly unchecked, and the cold values can be much lower still, as Si₃N₄'s was at 100 K.", "at_300_k_w_per_m_k": 0.893, "along_x_y_and_z_at_300_k_w_per_m_k": [0.88, 0.833, 0.965], "by_temperature_w_per_m_k": {"100 K": 0.386, "150 K": 0.571, "200 K": 0.71, "250 K": 0.814, "300 K": 0.893, "400 K": 0.999, "500 K": 1.06, "600 K": 1.11}}, "dielectric_response": {"method": "Perturbation theory in r²SCAN+rVV10 by our DFT code, on a shifted 2×2×2 mesh, with the ions' part from the harmonic modes at Γ. One soft mode can dominate that part in a cell.", "known_error": "These weren't themselves checked against measurements. In 356 oxide cells both constants were a median 2% above those of a method in VASP, whose static constant erred by about 25% against measured oxides. That one was 1.6 to 1.8 times too high for five of nine films with much La or Zr, and only 0.4 to 0.6 of the four highest measured constants, those of Nb₂O₅, SrTa₂O₆, LaLuO₃ and a bismuth borate.", "electronic_dielectric_constant": 3.71, "static_dielectric_constant": 10.6, "mean_born_charges_e": {"N": -2.44, "O": -2.05, "Si": 3.18, "Y": 3.67}}, "run_times": ["r²SCAN+rVV10 relaxation, perturbation theory with a field and Allen–Feldman sums in our DFT code (103 atoms): 441 s on 16 vCPUs (AMD EPYC)."]}